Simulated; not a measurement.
{"formula": "YNi2P2", "space_group": "P4/nmm", "property": "plasma frequency and Fermi velocity", "method": {"name": "r²SCAN", "program": "The DFT code and BoltzTraP2 26.3.1", "known_error": "In our tests on 28 metals, its plasma frequencies missed the measured ones by 13% in the median and were mostly too high, most of all in the magnets Fe and FeSn, at 1.7 and 2.6 times the measured."}, "notes": ["BoltzTraP2 interpolated the bands from 858 irreducible k-points. The sums over the Fermi surface are at 300 K, without spin–orbit coupling. The plasma frequency is Drude's, unscreened. All electrons are taken to have one mean free path λ, which isn't calculated. Correlations that make electrons heavier are left out."], "structure": {"origin_choice": 2, "cell": {"a": 3.969, "c": 9.002}, "sites": [["Y", "2c", 0.25, 0.25, 0.2519], ["Ni", "2a", 0.75, 0.25, 0], ["Ni", "2c", 0.25, 0.25, 0.6166], ["P", "2b", 0.75, 0.25, 0.5], ["P", "2c", 0.25, 0.25, 0.8694]], "relaxed_in": "r²SCAN", "starting_structure": "a calculated one from the Alexandria database"}, "values": {"plasma_frequency_eV": 3.98, "rms_fermi_velocity_1e5_m_per_s": 5.32, "resistivity_times_mean_free_path_1e-16_ohm_m2": 17.4, "lowest_plasma_frequency_eV": 3.01, "highest_plasma_frequency_eV": 4.38, "resistivity_times_mean_free_path_along_best_axis_1e-16_ohm_m2": 14.0, "resistivity_times_mean_free_path_along_worst_axis_1e-16_ohm_m2": 33.6}, "ground_state": {"method": "r²SCAN", "program": "dft", "energy_above_hull_meV_per_atom": 30, "magnetic_order": "none"}, "notes_on_the_results": {"notes": ["The plasma frequency is 4.38 eV in the ab plane and 3.01 along c, with a root mean square of 3.98. On their own k-mesh, these sums have 0.30 states per eV and atom at the Fermi level.", "The resistivity times λ is 14.0 × 10⁻¹⁶ Ω m² in the ab plane and 33.6 along c, with a harmonic mean of 17.4.", "The remaining notes are on the crystal's structure and ground state.", "The crystal lies 30 meV per atom above another structure of this formula, a measured one (COD 1538586) in space group I4/mmm."]}, "run_times": {"this_property": ["r²SCAN single point with band energies (10 atoms, 294 k-points, bands at 72 k-points): 16 s on 4 vCPUs (AMD EPYC).", "r²SCAN single point with band energies, 6 runs (10 atoms, 294 k-points): from 6 s (bands at 147 k-points) to 10 s (bands at 320 k-points) on 16 vCPUs (AMD EPYC), summing to 51 s.", "BoltzTraP2, band interpolation and Boltzmann transport, 4 runs (10 atoms, 6 bands): from 3 s (72 irreducible k-points) to 8 s (858 irreducible k-points) on 4 vCPUs (AMD EPYC), summing to 19 s.", "Together these used 16 vCPU-minutes."]}}